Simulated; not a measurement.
{"formula": "Zr3Rh2PtAl3", "space_group": "P-62m", "property": "electric field gradients and quadrupole couplings", "method": {"name": "r²SCAN", "program": "dft", "known_error": "These runs use's own PAW data, which differ from the ground state's."}, "notes": ["The gradients are for atoms at rest. Vzz is the tensor's principal value of largest size. A coupling is the size of eQVzz/h, for the isotope's tabulated quadrupole moment Q (Stone, IAEA, INDC(NDS)-0833, 2021).", "Spin–orbit coupling is left out, which can move the gradients at and beside Pt. In our tests it moved some heavy elements' by next to nothing, and Bi's in Bi₂Se₃ by over half.", "We haven't compared a gradient at Pt with measurement, so the known error doesn't cover it."], "caution": "Some of these results are doubtful; see the notes after them.", "structure": {"cell": {"a": 7.128, "c": 3.553}, "sites": [["Zr", "3f", 0.4077, 0, 0], ["Rh", "2d", "1/3", "2/3", 0.5], ["Pt", "1a", 0, 0, 0], ["Al", "3g", 0.7418, 0, 0.5]], "relaxed_in": "r²SCAN", "starting_structure": "a calculated one from the Open Quantum Materials Database"}, "values": {"sites": {"Zr": {"Vzz_1e21_V_per_m2": 3.78, "asymmetry": 0.61, "isotope": "91Zr", "quadrupole_coupling_size_MHz": 16.1, "highest_NQR_line_MHz": 4.54}, "Rh": {"Vzz_1e21_V_per_m2": 18.2, "asymmetry": 0.0}, "Pt": {"Vzz_1e21_V_per_m2": 20.0, "asymmetry": 0.0, "Vzz_axis": "along c"}, "Al": {"Vzz_1e21_V_per_m2": 1.06, "asymmetry": 0.31, "isotope": "27Al", "quadrupole_coupling_size_MHz": 3.77, "highest_NQR_line_MHz": 1.11}}}, "ground_state": {"method": "r²SCAN", "program": "dft", "energy_above_hull_meV_per_atom": 7, "magnetic_order": "none"}, "notes_on_the_results": {"notes": ["By Löwdin's projections in the DFT code, Pt's d orbitals hold 8.98 electrons, and dxy + dx²−y² − (dxz + dyz)/2 − dz² is −0.05, with z along the axis of Vzz. These counts move charge from anions to cations, so they compare only between sites with like neighbours, and to about 0.03 electron. A positive imbalance makes Vzz more positive, but uneven p orbitals, which aren't counted, often outweigh it.", "The gradient at Pt is what is left of large parts that cancel.", "At Zr, Rh and Al, a coarser mesh of k-points may change the gradient by up to a quarter, or by 0.04 × 10²¹ V/m² where it is small."]}, "run_times": {"this_property": ["r²SCAN single point with electric field gradients (9 atoms, 3,312 k-points): 2.2 min on 4 vCPUs (Intel Xeon).", "r²SCAN single point with electric field gradients on a coarser k-mesh as a check (9 atoms, 1,458 k-points): 69 s on 4 vCPUs (Intel Xeon).", "r²SCAN single point (9 atoms, 686 k-points): 21 s on 4 vCPUs (AMD EPYC).", "Together these used 15 vCPU-minutes."]}}